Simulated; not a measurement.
{"film": "amorphous In–Ga–Zn oxide (In:Ga:Zn = 10:1:1)", "defect": "one H in an oxygen vacancy", "method": "Plane-wave PAW DFT in VASP 6.6.1, with the potentials In_d, Ga_d_GW, Zn, O and H, at 450 eV, in a periodic amorphous cell of about 72 metal atoms, made self-consistent at the one k-point (¼, ¼, ¼). Each run begins with a rough one in PBEsol, which in a charged cell gives a BRMIX warning, as it starts from neutral atoms. Every run is a single point at a structure that r²SCAN relaxed in our DFT code, in a cell that a learned potential had quenched. A defect's structure is a minimum from a search about one site. It needn't be the lowest there, nor its charge the stable one. The cell has one defect for about 100 O, and a uniform background cancels any charge. Its O are matched to the perfect film's by the least movement, which also names any vacant site, and a distance from the defect is from the nearest of that site and its H. r²SCAN and LAK are meta-GGAs, and HSE06 is a screened hybrid. A shift is a core electron's binding energy, as XPS sees it, less its element's mean in the perfect cell. An initial-state shift has no hole, and is that of the depth of r²SCAN's 1s level, for the metals too. A shift with the hole comes from the cost in total energy of taking an electron from one atom's O 1s, In 3d, Ga 2p or Zn 2p shell and out of the cell, while the valence electrons relax, without spin, and the atoms and the other core electrons are held. That cost less the 1s level's depth is set against its mean over eight O, or two atoms of that metal, drawn at random from the perfect cell, and the difference is added to the initial-state shift. A defect's cell is aligned with the perfect one on the levels of the half of the atoms that lie furthest from the defect. The atoms described are any hydroxyl's O, the nearest metal to any H on metal and, where electrons are trapped, the nearby metal or pair of metals whose spheres gain most s electrons in r²SCAN. Beside an H, those must also match the metals that hold the electrons in our DFT code. If that leaves no O or no metal, the most changed one is added, which is that within 4 Å whose 1s level the defect moves most, up or down. In, Ga and Zn count as bonded to O within 2.65, 2.35 and 2.5 Å, and to H within 2.45, 2.2 and 2.25, and H to O within 1.3.", "film's_making": "The film is modelled by 7 cubic, periodic and stoichiometric cells of 177 atoms, with no surface and no hydrogen of their own. A learned potential cooled each from a melt, at 30 K/ps from 1,900 to 700 K, at no pressure. Most compositions were cooled more slowly, but those like this one then tend to crystallise. 1 more of this film's cells was dropped for beginning to crystallise. r²SCAN relaxed the cells to zero pressure, though a cube keeps a shear stress of about 1 GPa, and aged them: it put a vacancy (neutral, and +2) or a proton at each O, or a hydride beside each metal atom, relaxed, undid that and relaxed again, and kept any form that was over 0.04 eV lower with no O–O or metal–metal bond. A wider search can still find lower ones. A sputtered or ALD film isn't made so, and its structure may differ.", "known_errors": "An initial-state shift can have the wrong sign beside a defect: in our first 450 or so defects, r²SCAN's hole added 0.4 to 1.0 eV at a hydroxyl, and took 0.3 to 1.0 eV from a metal with trapped electrons, 0.2 ± 0.1 from a hydride's metal and 0.1 ± 0.2 from an O beside a vacancy. Beside a charged defect that was alone, with no free carriers, the shifts would be roughly 0.2 eV higher for each positive charge and lower for each negative one, which can be 100% of them, and that isn't added. The few drawn atoms leave the zero of the shifts with a hole unsure by about 0.04 eV, or 8% of a shift of 0.5 eV. In five defects' cells, a cutoff of 600 eV or four k-points moved r²SCAN's shifts by at most 0.01 eV, or 2% of their mean size. Between gases, such shifts were within about 5% of those of PySCF with all electrons, though each metal had only two or three gases. No larger cell was tried, and no second code has repeated a film.", "lab_check": "Against hydroxyls' measured O 1s shifts in eight crystalline hydroxides and oxyhydroxides, r²SCAN's were 14% (0.16 eV) off on average, mostly too small, which passes our bar of 25%. LAK's and HSE06's were 12% off. In amorphous InGaZnO₄, ZnGa₂O₄ and ZnAl₂O₄, seven separations of O 1s from a metal's line, less the same in that metal's own oxide, were 92% (0.23 eV) off in r²SCAN, which misses that bar, though the sources themselves scatter by 0.1 to 0.3 eV. The shifts of metal–metal bonds in GaSe and InSe had the right sign and were 33% too small, but are too few for a test. No shift at a vacancy or a hydride was checked.", "series": "XPS shifts: single H atoms in oxygen vacancies in amorphous In–Ga–Zn oxide (In:Ga:Zn = 10:1:1)", "cell": {"name": "cell 1, site 130", "atoms_with_no_defect": "In60 Ga6 Zn6 O105", "side_Å": 13.34, "film's_density_g/cm³": 6.57}, "charge": "+1", "hydrogen_is": "H on metal", "metals_about_the_vacant_site_in_the_perfect_film": "In3", "atoms_within_4_Å_of_the_defect_or_described_below,_by_their_numbers_in_this_cell,_xyz_in_Å": "the vacant site: -0.22 0.15 0.01; H 176: 0.00 0.00 0.00; In 50: 1.86 0.03 -0.41; In 3: -1.03 -1.88 0.69; In 48: -0.51 2.49 -0.09; O 165: 1.39 2.13 -0.93; O 153: -2.59 -1.10 -0.45; O 118: -0.33 -0.78 -2.67; O 167: 2.15 -1.19 1.38; In 14: -2.13 0.08 -2.19; O 93: -0.86 -1.24 2.60; Zn 69: 0.42 -2.37 -1.87; O 123: -2.45 2.20 0.51; O 84: -1.53 2.17 -2.08; Zn 67: 1.02 -0.75 2.94; O 107: 0.37 -3.24 -0.16; O 82: 2.31 -1.78 -1.50; O 133: 2.84 1.50 1.51; O 101: 0.35 3.15 1.86; O 116: 0.44 1.15 3.79", "atoms": [{"line": "O 1s of atom 165", "is": "the most changed O within 4 Å", "neighbours_(and_how_many_O_each_metal_has)": "Ga at 1.90 Å (4 O), In at 2.10 Å (5 O), In at 2.22 Å (5 O), In at 2.32 Å (6 O)", "from_the_defect_Å": 2.71, "in_the_perfect_film": "Ga at 1.88 Å (4 O), In at 2.14 Å (6 O), In at 2.22 Å (5 O), In at 2.24 Å (6 O)", "moved_from_there_Å": 0.08, "initial-state_shift_in_r²SCAN_eV": 0.85, "of_which_the_change_from_the_perfect_film_eV": 0.38, "shift_with_the_hole_eV": {"r²SCAN": 0.87, "LAK": 0.88, "HSE06": 0.89}}, {"line": "In 3d of atom 50", "is": "the nearest metal to an H on metal", "neighbours": "O at 2.15, 2.16, 2.18, 2.22 and 2.61 Å; H at 1.90 Å; nearest metal In at 3.06 Å", "from_the_defect_Å": 1.9, "in_the_perfect_film": "O at 2.09, 2.16, 2.16, 2.21 and 2.22 Å; nearest metal In at 3.07 Å", "moved_from_there_Å": 0.04, "initial-state_shift_in_r²SCAN_eV": 0.78, "of_which_the_change_from_the_perfect_film_eV": 0.4, "shift_with_the_hole_eV": {"r²SCAN": 0.64, "LAK": 0.66, "HSE06": 0.62}}], "other_atoms_within_4_Å": {"columns": "the atom (and its neighbours), its distance from the defect in Å, its initial-state shift in r²SCAN, and the change in that from the perfect film, in eV", "rows": ["In 3 (4 O and 1 H, was 5 O) 2.25 0.42 0.28", "In 48 (5 O, was 6 O) 2.36 0.36 0.54", "O 153 (In4) 2.72 0.27 0.09", "O 118 (In2Zn) 2.80 -0.15 0.18", "O 167 (In3Zn) 2.82 0.04 0.04", "In 14 (5 O) 2.92 0.24 0.08", "O 93 (In2Zn, was In3Zn) 3.00 0.13 -0.13", "Zn 69 (4 O) 3.05 -0.11 0.06", "O 123 (In2Ga, was In2GaZn) 3.07 -0.06 0.17", "O 84 (In3Ga, was In2Ga) 3.18 0.48 0.24", "Zn 67 (4 O) 3.20 0.21 -0.05", "O 107 (In3Zn) 3.27 0.48 0.16", "O 82 (In3Zn) 3.28 0.45 0.07", "O 133 (In4, was In3) 3.55 0.01 0.13", "O 101 (In4) 3.57 0.40 0.13", "O 116 (In3Zn) 3.96 0.08 -0.02"]}, "initial-state_shifts_in_r²SCAN_of_the_cell's_104_O": {"mean_change_from_the_perfect_film_of_the_12_within_4_Å_eV": 0.12, "greatest_eV": {"here": 0.85, "at_the_same_sites_in_the_perfect_film": 0.82}, "number_over_+0.8_eV": {"here": 2, "at_the_same_sites_in_the_perfect_film": 1}}, "rough_addition_to_the_shifts_beside_the_defect_if_it_were_alone,_with_no_background_or_free_carriers,_as_a_point_charge_in_the_film's_calculated_static_permittivity_eV": 0.17, "mean_seconds_for_one_hole_on_16_vCPUs,_with_the_last_two_starting_from_r²SCAN's_orbitals": {"the start in PBEsol": 255, "r²SCAN": 375, "LAK": 438, "HSE06": 2970}, "run_times": ["r²SCAN ground state, with core levels and field gradients, in VASP, 2 runs (177 atoms): 667 to 693 s each on 16 vCPUs (AMD EPYC).", "single points with a core hole in r²SCAN, then LAK, then HSE06, in VASP, 2 runs (177 atoms): 3,218 to 4,864 s each on 16 vCPUs (AMD EPYC).", "LAK ground state, with core levels and field gradients, in VASP (177 atoms): 1,030 s on 16 vCPUs (AMD EPYC).", "HSE06 ground state, with core levels and field gradients, in VASP (177 atoms): 3,344 s on 16 vCPUs (AMD EPYC)."]}